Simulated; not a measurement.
{"material": "amorphous Ta₈₈Sc₁₂ oxide", "nominal_atomic_percent": {"O": 70.41, "Sc": 3.55, "Ta": 26.04}, "how_its_cells_were_made": "The learned potential PET-MAD-S 1.6 cooled 6 melts of about 101 atoms (starting temperature 4100 to 4400 K) at 90 to 97 K/ps, with its pressure corrected to DFT's, to 45% of their starting temperature, and then to 300 K in a few ps. VASP, in r²SCAN+rVV10 without spin, then relaxed each glass's atoms and volume at 0 K. Springs kept the hot anions from pairing. So fast a quench leaves more disorder than a real glass has, and the composition may really crystallise or unmix.", "cell": "Number 5 of 6. One cell's values scatter about the glass's.", "atoms_in_the_cell": {"O": 71, "Sc": 4, "Ta": 26}, "structure": {"method": "A learned potential's quench, last relaxed in r²SCAN+rVV10 by our DFT code.", "cubic_cell_side_angstrom": 10.955, "positions_angstrom": {"O": [[1.52, 1.64, 6.97], [0.97, 7.13, 1.28], [10.33, 5.52, 7.56], [4.27, 9.83, 9.91], [9.94, 9.02, 0.79], [1.71, 10.09, 5.19], [7.58, 10.93, 3.53], [5.76, 3.76, 0.34], [8.45, 9.96, 9.65], [0.48, 10.81, 2.47], [5.3, 7.56, 7.05], [6.86, 3.48, 4.41], [10.43, 5.29, 2.67], [0.08, 10.81, 9.77], [9.27, 6.49, 5.12], [4.99, 10.68, 5.49], [4.94, 7.27, 1.37], [2.34, 4.33, 7.67], [10.94, 1.67, 4.61], [6.6, 4.56, 8.6], [7.89, 7.69, 1.75], [1.9, 10.59, 0.55], [7.45, 1.39, 6.01], [7.83, 2.38, 10.07], [6.77, 10.02, 0.75], [10.66, 4.16, 5.01], [6.15, 8.0, 9.47], [9.91, 4.25, 9.87], [10.12, 8.14, 3.35], [8.28, 4.15, 1.19], [2.73, 8.62, 2.52], [9.9, 10.31, 4.96], [6.65, 9.66, 6.94], [8.23, 6.76, 8.96], [5.35, 1.19, 10.5], [4.52, 4.82, 5.16], [3.06, 7.69, 10.34], [3.79, 3.68, 9.5], [4.12, 10.81, 1.63], [10.9, 2.88, 1.33], [1.84, 5.77, 5.37], [3.05, 6.05, 2.84], [3.48, 2.59, 5.72], [1.86, 3.31, 3.36], [9.4, 6.59, 0.16], [5.42, 7.01, 4.43], [5.58, 9.22, 3.31], [6.79, 5.63, 3.01], [3.6, 9.47, 7.47], [7.43, 8.44, 4.79], [7.14, 5.84, 6.42], [2.6, 7.17, 7.85], [4.48, 3.79, 2.57], [9.95, 0.46, 7.25], [4.94, 2.04, 7.62], [2.85, 1.25, 9.12], [2.77, 0.86, 3.69], [9.05, 2.63, 3.22], [3.45, 8.14, 5.21], [0.41, 7.77, 5.86], [5.23, 1.54, 3.41], [4.64, 6.17, 8.97], [9.25, 0.91, 0.49], [0.87, 9.84, 7.49], [6.82, 0.65, 8.67], [3.02, 5.36, 0.3], [3.06, 2.14, 0.77], [1.07, 5.81, 9.7], [10.54, 8.06, 9.1], [9.17, 8.79, 7.0], [6.94, 1.5, 1.42]], "Sc": [[8.8, 1.12, 4.53], [6.8, 3.38, 2.31], [5.95, 2.89, 9.34], [7.96, 8.21, 10.63]], "Ta": [[9.33, 3.09, 0.2], [2.04, 8.69, 6.55], [4.28, 8.26, 8.82], [3.41, 6.29, 4.6], [6.13, 0.57, 6.88], [2.35, 10.45, 2.49], [6.07, 0.12, 2.49], [3.6, 0.45, 10.65], [6.56, 6.33, 8.2], [10.73, 10.64, 0.66], [3.96, 3.74, 0.72], [5.61, 8.87, 5.54], [3.54, 2.55, 3.89], [6.39, 5.16, 4.85], [10.81, 3.35, 3.24], [9.3, 8.49, 5.14], [10.84, 5.8, 5.83], [3.03, 2.53, 7.66], [2.87, 7.19, 1.2], [10.2, 6.2, 9.36], [2.82, 5.51, 9.1], [0.46, 0.42, 5.95], [10.02, 9.85, 8.41], [10.15, 6.99, 1.91], [7.35, 0.5, 10.54], [6.26, 7.52, 2.62]]}}, "density": {"method": "The volume that VASP's r²SCAN+rVV10 gave after the learned potential's quench.", "known_error": "It was 4% from the measured density (root mean square) in 45 oxide glasses and dense films.", "g_per_cm3": 7.6}, "thermal_conductivity": {"method": "Calculated by the harmonic theory of Allen and Feldman, in r²SCAN+rVV10 without spin, by our plane-wave PAW DFT code. That relaxed the cell's atoms again at its volume, to 0.003 eV/Å, and found its force constants by perturbation theory, at 500 eV and Γ. They were interpolated to 4×4×4 wavevectors, with the long-ranged forces of the Born charges. A mode's diffusivity sums its couplings to the others by the heat flux, and we gave that sum's delta function a Gaussian's standard deviation of 1.1 meV, which is four spacings of the lower half of the modes. The modes have Bose–Einstein statistics, and the structure is frozen at every temperature. Anharmonicity, the long free paths of sound waves, any electrons' heat and a film's interfaces are left out.", "known_error": "It usually reads low, and it failed its check on films. For about 55 bulk oxide glasses at room temperature, it gave a median 0.8 of the measured value, and 0.65 to 1.1 for eight in ten. About a quarter of those were measured as diffusivities, which we multiplied by our own heat capacities. For 19 oxide and nitride films the median was 0.8 too, but that range was 0.5 to 1.6, and it predicted the changes between one laboratory's films no better than assuming none. In–Zn and In–Ga–Zn oxides read 0.45 to 0.75, and no oxide of Hf or Zr could be checked. Other temperatures are nearly unchecked, and the cold values can be much lower still, as Si₃N₄'s was at 100 K.", "cautions": ["Some of these results are doubtful; see the notes after them."], "at_300_k_w_per_m_k": 0.779, "along_x_y_and_z_at_300_k_w_per_m_k": [0.731, 0.767, 0.839], "by_temperature_w_per_m_k": {"100 K": 0.411, "150 K": 0.551, "200 K": 0.652, "250 K": 0.725, "300 K": 0.779, "400 K": 0.849, "500 K": 0.89, "600 K": 0.915}, "notes_on_the_results": {"cautions": ["In this cell, some interpolated modes away from Γ are imaginary, and are left out."]}}, "dielectric_response": {"method": "Perturbation theory in r²SCAN+rVV10 by our DFT code, on a shifted 2×2×2 mesh, with the ions' part from the harmonic modes at Γ. One soft mode can dominate that part in a cell.", "known_error": "These weren't themselves checked against measurements. In 356 oxide cells both constants were a median 2% above those of a method in VASP, whose static constant erred by about 25% against measured oxides. That one was 1.6 to 1.8 times too high for five of nine films with much La or Zr, and only 0.4 to 0.6 of the four highest measured constants, those of Nb₂O₅, SrTa₂O₆, LaLuO₃ and a bismuth borate.", "electronic_dielectric_constant": 4.51, "static_dielectric_constant": 24.0, "mean_born_charges_e": {"O": -2.5, "Sc": 4.18, "Ta": 6.18}}, "run_times": ["r²SCAN+rVV10 relaxation, perturbation theory with a field and Allen–Feldman sums in our DFT code (101 atoms): 600 s on 16 vCPUs (AMD EPYC)."]}